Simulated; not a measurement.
{"property": "XPS core-level shifts at a defect", "host": "monoclinic ZrO₂", "formula": "ZrO2", "space_group": "P2_1/c", "defect": "C on a site of O next to Y on a site of Zr", "symbol": "C_O–Y_Zr(+3)", "charge": 3, "series": ["Core-level shifts of C in monoclinic ZrO₂", "Core-level shifts of Y in monoclinic ZrO₂", "Core-level shifts of the host's atoms around a guest on a site of O next to Y on a site of Zr in monoclinic ZrO₂"], "method": "Every value is calculated by DFT, and not measured, in the plane-wave PAW program VASP 6.6.1. The cell has 144 sites, on a lattice from r²SCAN in our DFT code, with one mean-value k-point, a cutoff of 410 eV and the PAW files C, O, Y_sv and Zr_sv. The start is the lowest state of this charge in an earlier search of many sites, shapes and spins, in r²SCAN and HSE06. Its relaxation is in the meta-GGA r²SCAN, as a closed shell. That state's bonds, charges and core levels are used to choose at most three atoms, within 5.5 Å of the defect. On that structure, r²SCAN, the screened hybrid HSE06 and the GGA PBEsol give each one's binding energy as the difference of two total energies (ΔSCF), without and with a whole core hole. Its electron leaves the cell, the valence electrons relax, and the atoms and the other core electrons are held. The hole has no spin, and there is no spin–orbit coupling. Such an energy holds a constant of the PAW file, so only its shift is given, from a reference in the same supercell. Our own code aligns each cell with the perfect one by its far atoms' core levels, and takes out the potential of a charged defect's images, as Kumagai and Oba's point charges (Phys. Rev. B 89, 195205) in the crystal's calculated static permittivity. Bader charges are from critic2, with the smooth valence density summed in the whole density's basins, so they can differ from all-electron ones. The warm-ups start from neutral atoms' density, which in a charged cell draws a harmless warning from VASP's mixer (BRMIX).", "definitions": "A positive shift is to a higher binding energy. It's that between two peaks of one sample, with one Fermi level, in the limit of few defects. A defect that moves the Fermi level also moves all the peaks together, which isn't counted. A charged defect's own potential is counted, with no screening by free carriers or by a nearby defect of the other sign. The initial-state part is from the Kohn–Sham core level in the ground state, and the screening part is the rest, which is negative where the electrons screen the hole better than at the reference. The final state is the one that an SCF with a closed shell reached, and there are no satellites, widths or intensities. Few atoms lie beside a dilute defect, so a shift doesn't show that its peak could be seen. A small v is a vacancy.", "lab_check": "This method missed its lab check, whose mark was a mean miss of 25%. On 36 shifts of a host's atom with one or two known bonds changed, r²SCAN's mean miss was 0.63 eV, or 56% of the measured shifts' mean size (59% in HSE06 and 52% in PBEsol). Of the 34 that were measured at 0.3 eV or more, it gave 33 the right sign and 1 almost no shift, but it gave the smaller shift of Si–H in silicon the wrong sign. All are lines of O, C, Si, Ge or As, so no metal's line was checked, and none was measured at a lone defect in a bulk crystal. They are of the same bond at a surface, at an interface or in a film, where its strain, screening and charge differ. Our shift was too large in 13 of the 14 where our defect was charged (mostly O–H), and too small in 15 of the 22 where it was neutral. On 6 shifts between two forms of a guest, mostly in heavily doped or implanted samples, r²SCAN's mean miss was 2.55 eV (89%), with every sign right. Most of that miss is from two shifts in SiO₂ between forms of opposite charge, which it made about 2.5 times too large.", "known_error": "In our tests in r²SCAN, a cell about twice as large moved 35 shifts at 16 charged defects by a mean 0.02 eV (1.5% of their mean size) and at most 0.08, and 12 shifts at 6 neutral ones by a mean 0.04 eV (6%) and at most 0.15, at a deep defect in silicon. A cutoff of 600 eV with harder PAW files for the light elements moved 20 shifts by a mean 0.01 eV (0.7%). Like atoms' core levels in the perfect cells differ by up to 0.04 eV, and mostly by under 0.01, so a shift of under 0.1 eV means little. Searching 61 defects again, with three times the random moves, found a lower state at 7 of their 183 stable charges (4%).", "lines": [{"line": "C 1s", "atom": "C1", "which": "the defect's own C", "neighbours_in_r²SCAN": "2 O at 1.30 to 1.33 Å and 2 Zr at 2.45 to 2.62 Å", "Bader_charge_in_r²SCAN_e": 1.14, "against": "the line of C_i(+4) in the same crystal", "note": "With the hole the lowest empty level lies only 0.08 eV in r²SCAN and 0.07 eV in PBEsol above the highest filled one, at this k-point, and the far atoms feel only part of the charge that they do of a hole in the perfect crystal (72% in r²SCAN and 66% in PBEsol). So some charge may have fallen towards that hole, or another final state may lie close by, and this shift is less sure. With the hole in the reference the lowest empty level lies only 0.03 eV in r²SCAN and 0.03 eV in PBEsol above the highest filled one, at this k-point. So some charge may have fallen towards that hole, or another final state may lie close by, and this shift is less sure.", "shift_eV": {"r²SCAN": -3.26, "HSE06": -3.23, "PBEsol": -3.01}, "agreement_between_methods": "The three methods agree on the sign. They span 0.25 eV, or 8% of their mean size.", "parts_in_r²SCAN_eV": {"initial_state": -2.78, "screening": -0.48}, "alignment_and_images_included_in_r²SCAN_eV": -0.26, "reference_sites_in_r²SCAN": [{"neighbours": "3 O at 1.28 to 1.29 Å and 3 Zr at 2.48 to 2.87 Å", "Bader_charge_e": 2.27}]}, {"line": "Y 3d", "atom": "Y2", "which": "the defect's own Y", "neighbours_in_r²SCAN": "6 O at 2.12 to 2.30 Å", "Bader_charge_in_r²SCAN_e": 2.22, "against": "the line of Y_Zr(-1) in the same crystal", "shift_eV": {"r²SCAN": 1.14, "HSE06": 1.22, "PBEsol": 1.1}, "agreement_between_methods": "The three methods agree on the sign. They span 0.12 eV, or 10% of their mean size.", "parts_in_r²SCAN_eV": {"initial_state": 1.15, "screening": -0.01}, "alignment_and_images_included_in_r²SCAN_eV": 0.66, "reference_sites_in_r²SCAN": [{"neighbours": "7 O at 2.17 to 2.36 Å", "Bader_charge_e": 2.23}]}, {"line": "O 1s", "atom": "O3", "which": "the O whose bonds the defect changes most, or one of several such, which is on or near a site of its own, 1.3 Å from the nearest part of the defect", "neighbours_in_r²SCAN": "1 C at 1.30 Å, 2 Zr at 2.27 to 2.57 Å and 1 Y at 2.29 Å", "Bader_charge_in_r²SCAN_e": -1.32, "against": "the line of O on the same kind of site in the perfect crystal", "shift_eV": {"r²SCAN": 3.64, "HSE06": 3.77, "PBEsol": 3.49}, "shift_from_the_mean_line_of_all_its_sites_eV": {"r²SCAN": 3.42, "HSE06": 3.52, "PBEsol": 3.27}, "agreement_between_methods": "The three methods agree on the sign. They span 0.28 eV, or 8% of their mean size.", "parts_in_r²SCAN_eV": {"initial_state": 3.08, "screening": 0.56}, "alignment_and_images_included_in_r²SCAN_eV": 0.45, "reference_sites_in_r²SCAN": [{"share": 0.5, "neighbours": "4 Zr at 2.15 to 2.27 Å", "Bader_charge_e": -1.36, "shift_from_the_mean_eV": 0.22}, {"is_this_atom's": true, "share": 0.5, "neighbours": "3 Zr at 2.05 to 2.16 Å", "Bader_charge_e": -1.3, "shift_from_the_mean_eV": -0.22}]}], "structure_in_r²SCAN": {"shape": "One C lies between the sites, with 2 O at 1.30 to 1.33 Å and 2 Zr at 2.45 to 2.62 Å. One Y lies on a 7-fold site of Zr, with 6 O at 2.12 to 2.30 Å. A 3-fold site of O is empty, 2.17 Å from the C and 2.32 Å from the Y. Those two atoms are 2.95 Å apart. The empty site of O is of kind 2 of 2, which has 3 Zr at 2.05 to 2.16 Å in the perfect crystal.", "largest_force_eV_per_Å": 0.03, "triplet_above_the_closed_shell_at_this_structure_and_k_point_eV": 2.63, "nearest_and_most_shifted_atoms": {"columns": "atom, x, y and z (Å from the defect's middle), Bader charge (e), and initial-state shift (eV; C 1s, O 1s, Y 3d and Zr 3d) from its own site in the perfect crystal, or for one of the defect's own atoms from its reference", "rows": ["C1 -0.393 -1.485 0.145 +1.14 -2.78", "Y2 0.618 1.180 0.918 +2.22 +1.15", "O3 -0.632 -0.718 1.171 -1.32 +3.08", "O4 -0.965 -2.670 0.346 -1.31 +2.92", "O5 1.317 2.577 2.351 -1.35 +0.36", "O6 -1.311 1.996 0.423 -1.33 +0.46", "O7 1.695 2.589 -0.398 -1.36 +0.39", "Zr8 1.057 -1.358 -1.821 +2.61 +0.44", "O9 2.016 -0.171 -0.248 -1.38 +0.43", "O10 1.595 -0.123 2.544 -1.36 +0.42", "Zr11 -2.194 1.506 -1.386 +2.60 +0.56", "O12 0.063 -0.324 -3.356 -1.32 +0.68", "O13 1.703 -2.792 -0.364 -1.33 +0.56", "O14 -0.676 -2.485 -2.217 -1.28 +0.44", "Zr15 -2.700 -1.639 1.380 +2.62 +0.78", "O16 -0.721 2.737 -2.095 -1.31 +0.60", "O17 -1.628 -2.346 3.039 -1.31 +0.68", "O18 -3.462 -2.737 -0.307 -1.36 +0.76", "O19 -3.508 -0.124 2.526 -1.34 +0.79", "O20 -4.066 -2.812 2.310 -1.33 +0.77"]}, "references": {"C_i(+4)": "One C lies between the sites, with 3 O at 1.28 to 1.29 Å and 3 Zr at 2.48 to 2.87 Å.", "Y_Zr(-1)": "One Y lies on a 7-fold site of Zr, with 7 O at 2.17 to 2.36 Å."}, "primitive_cell_Å": ["5.1534 0.0000 -0.0098", "0.0000 5.2249 0.0000", "-0.8617 0.0000 5.2606"], "supercell_matrix": [[-1, -2, -1], [1, -2, 1], [-2, 1, 1]], "nearest_image_Å": 12.5}, "run_times": ["r²SCAN relaxation in VASP, with core levels and a triplet's single point, 3 runs (144 to 145 atoms): 816 to 1,695 s each on 16 vCPUs (AMD EPYC, Intel Xeon).", "r²SCAN relaxation of the perfect cell in VASP, with core levels and Bader charges (144 atoms): 405 s on 16 vCPUs (AMD EPYC).", "r²SCAN single point in VASP, and its Bader charges in critic2, 4 runs (144 to 145 atoms): 234 to 353 s each on 16 vCPUs (AMD EPYC, Intel Xeon).", "r²SCAN single points without a core hole and with each, in VASP, from a semilocal warm-up, 4 runs (144 to 145 atoms): 598 to 3,317 s each on 16 vCPUs (AMD EPYC, Intel Xeon).", "HSE06 single point without a core hole, in VASP, from a semilocal warm-up, 4 runs (144 to 145 atoms): 1,072 to 1,571 s each on 16 vCPUs (AMD EPYC, Intel Xeon).", "HSE06 single point with a core hole, in VASP, from a semilocal warm-up, 7 runs (144 to 145 atoms): 854 to 2,129 s each on 16 vCPUs (AMD EPYC).", "PBEsol single points without a core hole and with each, in VASP, from a semilocal warm-up, 4 runs (144 to 145 atoms): 471 to 879 s each on 16 vCPUs (AMD EPYC).", "PBEsol single point without a core hole, in VASP, from a semilocal warm-up (144 atoms): 140 s on 16 vCPUs (AMD EPYC)."]}